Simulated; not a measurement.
{"formula": "YPtZn", "space_group": "Cmcm", "property": "orbital make-up of the electronic states", "method": {"name": "r²SCAN, with Löwdin's projections of the states", "program": "our DFT code", "known_error": "In our tests on 61 crystals, our DFT code and VASP agreed within 0.05 eV on a centre and 1 point on a share nine times in ten, but another choice of orbitals often changes a share by 10 to 60% of itself, and typically moves a centre by 0.1 eV, or by 0.3 for an early metal's d and 0.7 for a metal's p."}, "notes": ["Our DFT code projects the states on free atoms' orbitals, made orthogonal by Löwdin's method, and our own script averages over energy, so counts and shares are approximate.", "A shell's centre is the mean energy of the middle 80% of its filled states, over all its element's atoms, and its marks are the means around their 10% and 90% points. Its count includes its share of the bonds, so a formally empty shell has one too.", "In our tests against measurement (in arXiv:1505.05245 and arXiv:2007.11150), r²SCAN put the d states of Zn and Cd 1.6 to 3.2 eV too high.", "Energies are from the Fermi level, and states are counted down to −12 eV, or −17 for Y 4d and Zn 3d. A shell may have gaps between its marks, so its centre is a mean and needn't be a level. Weight in a distant band can pull a mark far out, and the centre too.", "Densities of states are of both spins, and are converged to about 5%, except beside narrow peaks and in dips. Those at the Fermi level are averaged over about 0.1 eV, so beside a steep edge they take in its tail.", "The d shell of Y is wide enough to take in part of the neighbours' states, so its weight in the filled states and at the Fermi level can be too high.", "These states are calculated without spin–orbit coupling, which would split Pt 5d."], "caution": "Some of these results are doubtful; see the notes after them.", "structure": {"cell": {"a": 4.276, "b": 9.904, "c": 5.492}, "sites": [["Y", "4c", 0, 0.2924, 0.25], ["Pt", "4c", 0, 0.5931, 0.25], ["Zn", "4a", 0, 0, 0]], "relaxed_in": "r²SCAN", "starting_structure": "a calculated one, made by putting other elements into a structure from the Materials Project or the Crystallography Open Database and relaxing it with the learned potential PET-OMat"}, "values": {"filled_shells": {"Y 4d": {"electrons_per_atom": 2.2, "centre_eV": -2.63, "lower_mark_eV": -5.7, "upper_mark_eV": -0.3}, "Pt 5d": {"electrons_per_atom": 9.1, "centre_eV": -3.57, "lower_mark_eV": -4.9, "upper_mark_eV": -2.5}, "Zn 3d": {"electrons_per_atom": 10.0, "centre_eV": -7.47, "lower_mark_eV": -7.8, "upper_mark_eV": -7.1}}, "states_at_the_fermi_level_per_eV_per_atom": 0.46, "mean_states_per_eV_per_atom_in_ranges_from_the_fermi_level": {"−1.5 to 0 eV": 0.41, "−0.3 to 0 eV": 0.46, "0 to 0.3 eV": 0.49, "0 to 1.5 eV": 0.54}, "shares_at_the_fermi_level_percent": {"Y 4d": 50, "Pt 5d": 10, "Zn 3d": 1, "the rest": 40}, "states_at_the_fermi_level_per_eV_per_atom_of_its_element": {"Y 4d": 0.69, "Pt 5d": 0.13, "Zn 3d": 0.007}}, "ground_state": {"method": "r²SCAN", "program": "our DFT code", "energy_above_hull_meV_per_atom": 25, "magnetic_order": "none"}, "notes_on_the_results": {"notes": ["Within 1.5 eV of the Fermi level the density of states, per eV and atom and averaged over about 0.1 eV, is highest (0.65) at +0.75 eV. Within 1.5 eV of the Fermi level it is lowest (0.30) at −0.85 eV.", "The rest of the states lies in shells that aren't named, such as most elements' outer s, or in no orbital, as between the atoms. At the Fermi level it is so large that the named shells are a poor description. Most metals' empty p shells aren't projected on, so their neighbours' counts and shares take in part of that weight.", "The remaining notes are on the crystal's structure and ground state.", "The crystal lies 25 meV per atom above another structure of this formula, one built by analogy with a form of ErPtZn, in space group Pnma."]}, "run_times": {"this_property": ["Our DFT code, r²SCAN single point with density of states (6 atoms, 567 k-points, 3,468-point k-mesh for the density of states): 12 s on 16 vCPUs (AMD EPYC)."]}}